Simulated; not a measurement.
{"material": "Au(001) on NbC(110) (rock salt structure)", "family": "metal films on conducting carbides and nitrides", "design": {"metal": "Au(001)", "substrate": "NbC(110)"}, "interface": "Au(001) on NbC(110) (rock salt structure)", "metal_structure": "fcc", "model": "A clean film on a clean face, at 0 K. It is strained to a common cell with at least six of its atoms to a layer, and never to a smaller one or a multiple of that, even where the two lattices match, so it usually meets the face at many different sites. The work of adhesion is the work to part them, or twice the metal's surface energy if that is less. The contact angle follows from it by the Young–Dupré equation.", "method": "r²SCAN+rVV10 with PAW at 450 eV, in the DFT code. The learned potential PET-MAD searched for the face's reconstruction and the film's placing, and DFT relaxed the lowest that it found, with the ceramic's lower half held and the film's outer layers rigid. There is no dipole correction. Each material's crystal and surface energy, and an insulator's band edges, were calculated once beforehand, and aren't among this design's timed runs.", "check_against_measurements": {"summary": "The work of adhesion was compared with published wetting, mostly read at second hand (Samsonov 1980, Xiao 1996, Nicholas 1998, Frage 2002, and others). Nearly all is of liquid drops, whose works were divided by 0.78, the median ratio of the liquids' measured tensions to the calculated surface energies. Only six pairs on these crystals were scored, too few for a verdict. Changes between Ag, Cu, Co and Ni on TiN were 0.89 J/m² off, against 1.68 for predicting none. The one change of substrate was 2.7 J/m² off, against a single doubtful angle for Co on ZrN, so the least change is supported only for a change of metal. On TiN and TiC, Ag, Cu, Co and Sn came out 0.5 to 1.2 J/m² too high. Pairs that reacted in the laboratory or were disputed were left out, though some are allowed here, such as Co on TiC. The angle was not scored, and the height is unchecked. Those six are all on the rock salt structure. Two that were found later, Cu on Mo₂C and Ag on Ti₂SnC, were missed by 0.1 and 0.2 J/m². The second was calculated to wet fully, so its value is just twice silver's surface energy. The other structures are unchecked, as are films of Sb, Bi and compounds.", "properties": {"work of adhesion": {"bar": "missed, with an error in a change of 1.30 J/m² where at most 0.45 was allowed, on 4 independent changes where 8 were needed", "least_change_taken_as_resolved": "1.5 J/m²"}}}, "caution": "Some of these results are doubtful; see the notes after them.", "work_of_adhesion_J_per_m2": 2.72, "work_to_part_J_per_m2": 2.72, "work_to_part_before_sides_relax_J_per_m2": 3.2, "work_to_part_by_PET_MAD_J_per_m2": 2.31, "given_back_as_sides_relax_J_per_m2": {"film": 0.4, "ceramic": 0.08}, "contact_angle_degrees": 18, "metal_surface_energy_J_per_m2": 1.39, "ceramic_surface_energy_mean_of_both_faces_J_per_m2": 3.48, "first_layer_above_highest_ceramic_atom_angstrom": 2.14, "first_layer_to_nearest_ceramic_atom": {"Au–Nb": {"least_angstrom": 2.74, "mean_angstrom": 2.88, "film_atoms": 10, "film_atoms_near_the_least": 9, "near_means_within_angstrom": 0.35}, "Au–C": {"least_angstrom": 2.09, "mean_angstrom": 2.63, "film_atoms": 10, "film_atoms_near_the_least": 6, "near_means_within_angstrom": 0.35}}, "in_the_top_angstrom_of_a_cell_of_the_bare_face": "1 C and 1 Nb", "area_angstrom2": 85.0, "film_principal_strains": [0.0355, -0.0238], "angle_as_laid_between_film_shortest_in_plane_bond_and_face_shortest_repeat_degrees": 27.9, "k_mesh": [4, 2, 1], "structure_relaxed_by_PET_MAD": {"cell_angstrom": [[6.329, 0.0, 0.0], [0.0, 13.426, 0.0], [0.0, 0.0, 27.552]], "elements": ["Nb", "Nb", "Nb", "Nb", "Nb", "Nb", "C", "C", "C", "C", "C", "C", "Nb", "Nb", "Nb", "Nb", "Nb", "Nb", "C", "C", "C", "C", "C", "C", "Nb", "Nb", "Nb", "Nb", "Nb", "Nb", "C", "C", "C", "C", "C", "C", "Nb", "Nb", "Nb", "Nb", "Nb", "Nb", "C", "C", "C", "C", "C", "C", "Nb", "Nb", "Nb", "Nb", "Nb", "Nb", "C", "C", "C", "C", "C", "C", "Nb", "Nb", "Nb", "Nb", "Nb", "Nb", "C", "C", "C", "C", "C", "C", "Au", "Au", "Au", "Au", "Au", "Au", "Au", "Au", "Au", "Au", "Au", "Au", "Au", "Au", "Au", "Au", "Au", "Au", "Au", "Au", "Au", "Au", "Au", "Au", "Au", "Au", "Au", "Au", "Au", "Au", "Au", "Au", "Au", "Au", "Au", "Au", "Au", "Au", "Au", "Au"], "positions_angstrom": [[1.582, 2.238, 5.678], [1.582, 6.713, 5.678], [1.582, 11.188, 5.678], [4.747, 2.238, 5.678], [4.747, 6.713, 5.678], [4.747, 11.188, 5.678], [1.582, 0.0, 5.5], [1.582, 4.476, 5.5], [1.582, 8.951, 5.5], [4.747, 0.0, 5.5], [4.747, 4.476, 5.5], [4.747, 8.951, 5.5], [6.329, 0.0, 6.98], [6.329, 4.476, 6.98], [6.329, 8.951, 6.98], [3.164, 0.0, 6.98], [3.164, 4.476, 6.98], [3.164, 8.951, 6.98], [0.0, 2.238, 7.043], [0.0, 6.713, 7.043], [0.0, 11.188, 7.043], [3.165, 2.238, 7.043], [3.165, 6.713, 7.043], [3.165, 11.188, 7.043], [1.582, 2.238, 8.652], [1.582, 6.713, 8.652], [1.582, 11.188, 8.652], [4.747, 2.238, 8.652], [4.747, 6.713, 8.652], [4.747, 11.188, 8.652], [1.582, 0.0, 8.652], [1.582, 4.475, 8.652], [1.582, 8.951, 8.652], [4.747, 0.0, 8.652], [4.747, 4.475, 8.652], [4.747, 8.951, 8.652], [-0.008, 0.004, 10.255], [0.006, 4.475, 10.254], [-0.001, 8.956, 10.214], [3.154, 0.007, 10.258], [3.172, 4.474, 10.256], [3.164, 8.956, 10.212], [-0.002, 2.237, 10.226], [0.008, 6.712, 10.22], [-0.011, 11.19, 10.222], [3.164, 2.237, 10.222], [3.172, 6.711, 10.22], [3.153, 11.191, 10.223], [1.581, 2.238, 11.866], [1.6, 6.693, 11.854], [1.555, 11.212, 11.851], [4.741, 2.239, 11.868], [4.766, 6.692, 11.845], [4.719, 11.212, 11.86], [1.564, 0.0, 11.911], [1.602, 4.475, 11.891], [1.577, 8.95, 11.848], [4.723, 0.0, 11.894], [4.76, 4.474, 11.907], [4.751, 8.951, 11.848], [-0.035, 0.004, 13.334], [0.026, 4.477, 13.329], [-0.0, 8.955, 13.236], [3.146, 0.032, 13.347], [3.175, 4.459, 13.344], [3.165, 8.951, 13.217], [-0.001, 2.235, 13.358], [0.03, 6.749, 13.386], [-0.036, 11.147, 13.398], [3.162, 2.236, 13.396], [3.186, 6.746, 13.372], [3.138, 11.144, 13.38], [6.382, 7.267, 15.489], [3.367, 7.272, 15.436], [8.024, 4.804, 15.771], [6.196, 10.605, 15.519], [9.258, 10.616, 15.445], [6.344, 15.667, 15.483], [4.627, 13.152, 15.78], [7.806, 13.167, 15.617], [4.861, 18.139, 15.624], [9.484, 15.682, 15.616], [8.814, 7.052, 17.95], [6.268, 5.744, 17.908], [3.693, 4.328, 18.001], [7.641, 9.644, 17.703], [5.024, 8.445, 17.615], [8.932, 13.758, 17.989], [6.376, 12.31, 17.91], [3.833, 11.031, 17.945], [7.561, 16.376, 17.896], [5.066, 15.106, 17.892], [6.954, 7.695, 20.002], [4.422, 6.353, 20.002], [8.22, 5.01, 20.002], [5.688, 10.381, 20.002], [9.486, 9.038, 20.002], [6.954, 14.408, 20.002], [4.422, 13.066, 20.002], [8.22, 11.723, 20.002], [5.688, 17.094, 20.002], [9.486, 15.751, 20.002], [8.853, 7.024, 22.052], [6.321, 5.682, 22.052], [3.79, 4.339, 22.052], [7.587, 9.709, 22.052], [5.056, 8.367, 22.052], [8.853, 13.737, 22.052], [6.321, 12.394, 22.052], [3.79, 11.052, 22.052], [7.587, 16.422, 22.052], [5.056, 15.08, 22.052]]}, "structure_relaxed_by_DFT": {"cell_angstrom": [[6.329, 0.0, 0.0], [0.0, 13.426, 0.0], [0.0, 0.0, 27.552]], "elements": ["Nb", "Nb", "Nb", "Nb", "Nb", "Nb", "C", "C", "C", "C", "C", "C", "Nb", "Nb", "Nb", "Nb", "Nb", "Nb", "C", "C", "C", "C", "C", "C", "Nb", "Nb", "Nb", "Nb", "Nb", "Nb", "C", "C", "C", "C", "C", "C", "Nb", "Nb", "Nb", "Nb", "Nb", "Nb", "C", "C", "C", "C", "C", "C", "Nb", "Nb", "Nb", "Nb", "Nb", "Nb", "C", "C", "C", "C", "C", "C", "Nb", "Nb", "Nb", "Nb", "Nb", "Nb", "C", "C", "C", "C", "C", "C", "Au", "Au", "Au", "Au", "Au", "Au", "Au", "Au", "Au", "Au", "Au", "Au", "Au", "Au", "Au", "Au", "Au", "Au", "Au", "Au", "Au", "Au", "Au", "Au", "Au", "Au", "Au", "Au", "Au", "Au", "Au", "Au", "Au", "Au", "Au", "Au", "Au", "Au", "Au", "Au"], "positions_angstrom": [[1.582, 2.238, 5.678], [1.582, 6.713, 5.678], [1.582, 11.188, 5.678], [4.747, 2.238, 5.678], [4.747, 6.713, 5.678], [4.747, 11.188, 5.678], [1.582, 0.0, 5.5], [1.582, 4.476, 5.5], [1.582, 8.951, 5.5], [4.747, 0.0, 5.5], [4.747, 4.476, 5.5], [4.747, 8.951, 5.5], [6.329, 0.0, 6.98], [6.329, 4.476, 6.98], [6.329, 8.951, 6.98], [3.164, 0.0, 6.98], [3.164, 4.476, 6.98], [3.164, 8.951, 6.98], [0.0, 2.238, 7.043], [0.0, 6.713, 7.043], [0.0, 11.188, 7.043], [3.165, 2.238, 7.043], [3.165, 6.713, 7.043], [3.165, 11.188, 7.043], [1.582, 2.238, 8.652], [1.582, 6.713, 8.652], [1.582, 11.188, 8.652], [4.747, 2.238, 8.652], [4.747, 6.713, 8.652], [4.747, 11.188, 8.652], [1.582, 0.0, 8.652], [1.582, 4.475, 8.652], [1.582, 8.951, 8.652], [4.747, 0.0, 8.652], [4.747, 4.475, 8.652], [4.747, 8.951, 8.652], [-0.008, 0.005, 10.262], [0.011, 4.48, 10.26], [0.0, 8.957, 10.242], [3.16, 0.006, 10.261], [3.171, 4.482, 10.261], [3.165, 8.958, 10.24], [0.001, 2.242, 10.221], [0.01, 6.719, 10.226], [-0.009, 11.193, 10.228], [3.166, 2.244, 10.214], [3.175, 6.719, 10.227], [3.155, 11.194, 10.228], [1.587, 2.237, 11.819], [1.608, 6.696, 11.845], [1.558, 11.219, 11.848], [4.747, 2.244, 11.82], [4.774, 6.688, 11.844], [4.722, 11.214, 11.848], [1.566, 0.004, 11.862], [1.606, 4.477, 11.84], [1.578, 8.955, 11.824], [4.729, 0.004, 11.84], [4.766, 4.478, 11.861], [4.752, 8.955, 11.823], [-0.04, 0.029, 13.281], [0.044, 4.449, 13.275], [-0.0, 8.957, 13.234], [3.158, 0.059, 13.286], [3.177, 4.426, 13.289], [3.166, 8.951, 13.212], [0.001, 2.241, 13.341], [0.03, 6.758, 13.395], [-0.027, 11.154, 13.404], [3.167, 2.243, 13.409], [3.177, 6.753, 13.369], [3.152, 11.15, 13.378], [6.44, 7.222, 15.482], [3.44, 7.247, 15.4], [8.047, 4.806, 15.758], [6.168, 10.702, 15.493], [9.222, 10.633, 15.406], [6.35, 15.652, 15.429], [4.604, 13.171, 15.772], [7.804, 13.173, 15.565], [4.895, 18.117, 15.576], [9.477, 15.692, 15.574], [8.82, 7.056, 17.873], [6.269, 5.721, 17.844], [3.68, 4.329, 17.907], [7.614, 9.606, 17.606], [5.015, 8.484, 17.509], [8.935, 13.765, 17.899], [6.365, 12.329, 17.838], [3.804, 11.037, 17.874], [7.569, 16.359, 17.813], [5.05, 15.13, 17.812], [6.945, 7.696, 19.853], [4.414, 6.353, 19.853], [8.211, 5.01, 19.853], [5.679, 10.381, 19.853], [9.477, 9.038, 19.853], [6.945, 14.409, 19.853], [4.414, 13.066, 19.853], [8.211, 11.723, 19.853], [5.679, 17.094, 19.853], [9.477, 15.751, 19.853], [8.844, 7.024, 21.903], [6.312, 5.682, 21.903], [3.781, 4.339, 21.903], [7.578, 9.71, 21.903], [5.047, 8.367, 21.903], [8.844, 13.737, 21.903], [6.312, 12.395, 21.903], [3.781, 11.052, 21.903], [7.578, 16.422, 21.903], [5.047, 15.08, 21.903]]}, "notes_on_the_results": {"warnings": ["The first layer's atoms have moved sideways against one another by 0.8 Å in rms, so that layer has turned or rearranged under the rest of the film, and the results are for that structure. In PET-MAD this placing takes 2.31 J/m² to part, against a median of 2.31 for all 16."]}, "run_times": ["search of a film's placings with PET-MAD (112 atoms): 94 s on 16 vCPUs (Intel Xeon).", "r²SCAN+rVV10 relaxation of a slab, 6 runs (40 to 112 atoms): 32 to 943 s each on 16 vCPUs (AMD EPYC, Intel Xeon)."]}